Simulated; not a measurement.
{"series": "decomposition of an adsorbed fragment, as the site changes (reaction: Si₂H₅* → SiH(SiH₃)* + H*; crystal: Ge; face: (001)-2×1; cover of the other sites: none; other atom's group: H)", "what_changes": "the site", "about": "These values are gathered from the members' own records, and the series may have further members that aren't given here. A pair of members is compared in the methods that have both. The methods disagree on it if two put it in opposite orders, each by more than any stated margin, and it's otherwise too close to tell if one is within that margin. Signs are counted likewise. A percentage is null where the mean size is within the margin. Agreement between methods doesn't show that they're right.", "quantities": [{"quantity": "the reaction energy, in eV", "methods_and_checks": ["Plane-wave PAW DFT on slabs in the DFT code, with no zero-point terms. A learned potential proposed the structures, r²SCAN+rVV10 converged them, and any other method is a single point on those. This sort of step missed our check against measurements. Against a barrier that we estimated from the measured lifetime of SiH₃ on Si(001) and an assumed prefactor, with zero-point terms added and the lowest of our mechanisms, r²SCAN+rVV10 was 0.34 eV too low (36% of its size). On the same structures the error was 0.34 eV (37%) in HSE06-D3(BJ), 0.53 eV (56%) in rev-vdW-DF2, 0.40 eV (43%) in RPBE. RPBE has no dispersion term, so can put a state that dispersion binds, as it does a large adsorbed molecule, far too high. The methods' agreement is therefore also counted without it."], "members": [{"member": "at neighbouring atoms of two dimers in one row (Ge–Si₂H₅ and Ge–H)", "note": "Its own record lists a doubt. In rev-vdW-DF2 another of its products lies lower.", "r²SCAN+rVV10": -0.1, "HSE06-D3(BJ)": -0.01, "rev-vdW-DF2": 0.28, "RPBE": 0.29}, {"member": "at the two atoms of one dimer (Ge–Si₂H₅ and Ge–H)", "note": "Its own record lists a doubt.", "r²SCAN+rVV10": -0.17, "HSE06-D3(BJ)": -0.06, "rev-vdW-DF2": 0.01, "RPBE": -0.04}], "agreement": {"margin": 0.03, "all methods but RPBE": {"on_each_member's_sign": {"agree": 0, "disagree": 1, "too_close_to_tell": 1}, "on_each_pair's_order": {"agree": 1, "disagree": 0}}, "all methods": {"on_each_member's_sign": {"agree": 0, "disagree": 1, "too_close_to_tell": 1}, "on_each_pair's_order": {"agree": 1, "disagree": 0}}, "HSE06-D3(BJ) against r²SCAN+rVV10": {"on_each_member's_sign": {"agree": 1, "disagree": 0, "too_close_to_tell": 1}, "on_each_pair's_order": {"agree": 1, "disagree": 0}, "mean_difference": 0.1, "mean_absolute_difference_as_percent_of_the_mean_size": 74.1, "mean_absolute_difference_in_changes_between_members_as_percent_of_their_mean_size": 28.6}, "rev-vdW-DF2 against r²SCAN+rVV10": {"on_each_member's_sign": {"agree": 0, "disagree": 1, "too_close_to_tell": 1}, "on_each_pair's_order": {"agree": 1, "disagree": 0}, "mean_difference": 0.28, "mean_absolute_difference_as_percent_of_the_mean_size": 207.4, "mean_absolute_difference_in_changes_between_members_as_percent_of_their_mean_size": 285.7}, "RPBE against r²SCAN+rVV10": {"on_each_member's_sign": {"agree": 1, "disagree": 1}, "on_each_pair's_order": {"agree": 1, "disagree": 0}, "mean_difference": 0.26, "mean_absolute_difference_as_percent_of_the_mean_size": 192.6, "mean_absolute_difference_in_changes_between_members_as_percent_of_their_mean_size": 371.4}}}]}